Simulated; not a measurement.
{"formula": "K2RuONBr5", "space_group": "Pnma", "property": "band gap", "method": {"name": "HSE06, without phonons or spin–orbit coupling, but for the values that name the coupling", "program": "dft", "known_error": "In our tests on 13 compounds of Ru, Rh or Os without moments, to which it gave under 2.3 eV, HSE06's gap was always wider than the measured one, by 0.35 eV on average."}, "notes": ["If this gap lies between the filled and the empty d levels of Ru, excitations within that shell can absorb light far below it.", "HSE06's band edges were sought on its k-mesh, at points where the ground state's bands lie at or near their edges, and where its own levels pointed to a narrower gap. So a place that symmetry doesn't fix is usually taken from those bands, and is only rough.", "Coordinates of k are in the reciprocal axes of the conventional cell."], "structure": {"cell": {"a": 13.633, "b": 10.778, "c": 7.199}, "sites": [["K", "8d", 0.1424, 0.0014, 0.1532], ["Ru", "4c", 0.1081, 0.25, 0.6779], ["O", "4c", 0.4587, 0.25, 0.1006], ["N", "4c", 0.0137, 0.25, 0.5193], ["Br", "4c", 0.0018, 0.25, 0.9664], ["Br", "4c", 0.2255, 0.25, 0.4036], ["Br", "4c", 0.2573, 0.25, 0.8861], ["Br", "8d", 0.1114, 0.0152, 0.6862]], "relaxed_in": "r²SCAN+rVV10", "starting_structure": "a calculated one from the Materials Project"}, "values": {"band_gap_eV": 3.11, "gap_type": "direct", "valence_top_at": "near k = (0, 0, 0.23)", "conduction_bottom_at": "near k = (0, 0, 0.23)", "least_direct_gap_eV": 3.11, "band_gap_with_spin_orbit_eV": 3.09}, "ground_state": {"method": "r²SCAN+rVV10", "program": "dft", "energy_above_hull_meV_per_atom": 7, "band_gap_eV": 1.94, "magnetic_order": "none"}, "notes_on_the_results": {"notes": ["The valence bands are as high at Γ, to within 0.01 eV.", "The gap with spin–orbit coupling is HSE06's, less the 0.02 eV that the coupling takes from the gap in r²SCAN on this structure."]}, "run_times": {"this_property": ["HSE06 single point with band energies (40 atoms, 4 k-points, bands at 8 k-points): 50 s on 32 vCPUs (AMD EPYC).", "r²SCAN single point (40 atoms, 12 k-points): 29 s on 4 vCPUs (AMD EPYC).", "r²SCAN single point (40 atoms, 54 k-points): 25 s on 16 vCPUs (AMD EPYC).", "r²SCAN single point with band energies, 3 runs (40 atoms, 12 k-points): from 22 s (bands at 23 k-points) to 27 s (bands at 28 k-points) on 16 vCPUs (AMD EPYC), summing to 75 s.", "r²SCAN+SOC single point with band energies (40 atoms, 12 k-points, with a search for the band edges over many further k-points): 48 s on 16 vCPUs (AMD EPYC).", "Together these used 68 vCPU-minutes.", "Of these, the runs added for a study of the band edges with spin–orbit coupling (methods run: r²SCAN, r²SCAN+SOC) used 41 vCPU-minutes.", "A calculation may also rest on runs that weren't added for it."]}}